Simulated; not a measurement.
{"formula": "Fe3OF5", "space_group": "P2_1", "property": "relaxed structure and formation energy", "method": {"name": "r²SCAN+U (U = 2.5 eV on Fe)", "program": "dft", "known_error": "On oxides and halides with a U in our tests, it missed measured formation enthalpies by 0.03 eV per atom and volumes by 1% on average. Its competing phases and elements may have used any of our builds. Put on one zero, their energies agreed within 0.13 meV per atom in nine of ten, but about one magnetic run in fifty ended in another state."}, "notes": ["A learned potential took the relaxation's first steps, and DFT finished it. No distortion of lower symmetry was looked for, except any that an order of spins or orbitals brings, so the crystal may be unstable against one.", "The hull is built from a list of measured and predicted phases of these elements, in the same method. Most of those were relaxed by a learned potential and then loosely by DFT, which in a few left the potential's cell as it was.", "The energies of the metals with a U, and of O₂, F₂ and Cl₂, each have a shift that is fitted to measured formation enthalpies.", "In our tests on fluorides of Cr and Co, the method favoured the metal's higher valence by about 0.2 eV per metal atom, which bears on the energy above the hull.", "A label such as Fe1 counts that element's sites, in the structure's order.", "The formation energy is relative to Fe's fitted energy, O₂'s fitted energy and F₂'s fitted energy.", "Its gap is called direct or indirect in the zone of the magnetic cell, which is twice as large as the crystal's primitive cell and folds its bands.", "In our tests on five chlorides and bromides, the gap in r²SCAN with a U was up to 1.5 eV too narrow. We have tested no fluoride, whose gap may be several eV too narrow.", "r²SCAN+U can choose the wrong magnetic order, or give one to a crystal that really has none."], "caution": "Some of these results are doubtful; see the notes after them.", "structure": {"cell": {"a": 5.69, "b": 4.686, "c": 7.981, "beta": 91.12}, "sites": [["Fe", "2a", 0.0665, 0, 0.3258], ["Fe", "2a", 0.2566, 0.4903, 0.9852], ["Fe", "2a", 0.4053, 0.9566, 0.6669], ["O", "2a", 0.1977, 0.6705, 0.7548], ["F", "2a", 0.0616, 0.7654, 0.1156], ["F", "2a", 0.1091, 0.1878, 0.5505], ["F", "2a", 0.2892, 0.2666, 0.2276], ["F", "2a", 0.3714, 0.7799, 0.4155], ["F", "2a", 0.443, 0.1649, 0.9014]], "relaxed_in": "r²SCAN+U (U = 2.5 eV on Fe)", "before_relaxation": {"source": "a calculated one from the Alexandria database", "space_group": "P2_1", "cell": {"a": 5.771, "b": 4.783, "c": 8.08, "beta": 92.02}, "sites": [["Fe", "2a", 0.067, 0, 0.3256], ["Fe", "2a", 0.2547, 0.4873, 0.9856], ["Fe", "2a", 0.4082, 0.9638, 0.6668], ["O", "2a", 0.199, 0.6696, 0.7552], ["F", "2a", 0.0595, 0.7685, 0.1162], ["F", "2a", 0.1094, 0.1902, 0.5498], ["F", "2a", 0.2855, 0.2694, 0.2286], ["F", "2a", 0.3685, 0.7879, 0.4163], ["F", "2a", 0.4463, 0.1663, 0.9011]]}}, "values": {"formation_energy_eV_per_atom": -2.354, "energy_above_hull_meV_per_atom": 44, "band_gap_eV": 1.32, "gap_is_direct": false, "least_direct_gap_eV": 1.33, "density_g_per_cm3": 4.35, "volume_Å3_per_atom": 11.82, "magnetic_order": "antiferromagnetic", "kind_of_order_is_decided_in_this_method": true, "net_moment_μB_per_formula_unit": 0.0, "dimensions_of_bonding": 3, "is_polar": true, "nearest_neighbours_Å": {"Fe–O": 1.81, "Fe–F": 1.95}, "neighbours": {"Fe1 and Fe3": "1 O at 1.81 to 1.93 Å and 5 F at 1.95 to 2.19 Å [FeOF₅ octahedron, uneven bonds, angles 75 to 105°]", "Fe2": "5 F at 1.98 to 2.23 Å and 1 O at 2.05 Å [FeF₅O octahedron, uneven bonds, angles 76 to 110°]", "O": "3 Fe (1 at 1.81, 1 at 1.93 and 1 at 2.05 Å)", "F1, F2 and F3": "3 Fe at 1.95 to 2.23 Å", "F4": "3 Fe (1 at 2.09, 1 at 2.13 and 1 at 2.18 Å)", "F5": "3 Fe (1 at 1.98, 1 at 2.09 and 1 at 2.12 Å)"}, "shortest_distances_of_other_pairs_Å": {"Fe–Fe": 3.06}, "lowest_mixture_of_other_formulas": [{"formula": "FeF2", "space_group": "P4_2/mnm", "share_of_atoms": 0.667, "formation_energy_eV_per_atom": -2.537, "structure_is_from": "the Materials Project"}, {"formula": "Fe2O3", "space_group": "R-3c", "share_of_atoms": 0.185, "formation_energy_eV_per_atom": -1.703, "structure_is_from": "the Materials Project"}, {"formula": "FeF3", "space_group": "R-3c", "share_of_atoms": 0.148, "formation_energy_eV_per_atom": -2.638, "structure_is_from": "the Materials Project"}], "energy_above_that_mixture_meV_per_atom": 44}, "notes_on_the_results": {"notes": ["Through its 1 O and 5 F, each Fe shares edges with 2 Fe, and corners with 8 Fe (Fe–O/F–Fe 121 to 142°).", "Another structure of this formula, one from the Materials Project in space group C2/m, lies 30 meV per atom below the crystal. That structure has a formation energy of −2.384 eV per atom and 11.8 Å³ per atom, and is listed with 18 atoms in its primitive cell. On its own mesh of k-points, that structure's gap is 1.1 eV in r²SCAN+U (a full calculation may find another magnetic order, and a gap that differs by about 1 eV).", "Occupations of the d shells' natural orbitals, out of 1 for each spin, with U = 2.5 eV on Fe: Fe1, majority 1.00 × 2, 0.99 × 3 and minority 0.25, 0.17, 0.15, 0.14, 0.05; Fe2, majority 1.00 × 3, 0.99, 0.98 and minority 0.99, 0.10, 0.06, 0.04, 0.03; Fe3, majority 1.00 × 3, 0.99, 0.98 and minority 0.99, 0.12, 0.05, 0.04 × 2.", "The electrons with a U may settle in several states, and this is the lowest that a search found in this cell."]}, "run_times": {"relaxation_and_ground_state": ["The learned potential PET-OMat, first guess at the structure, which DFT may not use (18 atoms): 8 s on 4 vCPUs (AMD EPYC).", "r²SCAN+U single point, 6 runs: from 33 s (18 atoms, 90 k-points, light settings) to 94 s (18 atoms, 48 k-points, spin-polarised) on 4 vCPUs (Intel Xeon), summing to 6.4 min.", "r²SCAN+U single point, 55 runs (spin-polarised): from 17 s (18 atoms, 90 k-points, light settings) to 90 s (36 atoms, 96 k-points) on 16 vCPUs, summing to 36 min.", "r²SCAN+U search for the lowest filling of the orbitals, 2 runs (spin-polarised, light settings): 86 s (36 atoms, 9 k-points) and 14 min (18 atoms, 18 k-points) on 4 vCPUs (Intel Xeon).", "r²SCAN+U relaxation, 6 runs (spin-polarised): from 33 s (18 atoms, 48 k-points, 10 steps) to 2.8 min (36 atoms, 24 k-points, 8 steps) on 16 vCPUs, summing to 7.4 min.", "r²SCAN+U single point with band energies, 2 runs (36 atoms, 96 k-points, spin-polarised): 1.8 min (bands at 69 k-points) and 2.6 min (bands at 42 k-points) on 16 vCPUs.", "Together these used 14 vCPU-hours."]}}